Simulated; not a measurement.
{"formula": "Ta2Nb5Co6", "space_group": "R-3m", "property": "magnetic ground state among collinear orders", "method": {"name": "r²SCAN", "program": "dft", "known_error": "On metals of V to Ni other than oxides and halides in our tests, it told rightly whether a magnet has a net moment or is an antiferromagnet in 82 of 96, made strong magnets' net moments 14% too large on average, and gave moments to 13 of 22 that have no magnetic order. Its competing phases and elements may have used any of our builds. Put on one zero, their energies agreed within 0.13 meV per atom in nine of ten, but about one magnetic run in fifty ended in another state."}, "notes": ["The moments are spins alone, and a site's is that within a sphere whose radius is about 0.4 of its atom's shortest bond.", "A label such as Nb2 counts that element's sites, in the structure's order.", "The values with spin–orbit coupling rest on a further run, with no atom moved and the spins started along c. All the others leave it out.", "r²SCAN puts the magnetic metals Cr, Fe and Co too low in energy beside many of their compounds, so one that has been made can seem unstable, most of all where that element is among its competing phases.", "Plain r²SCAN's moments in the antiferromagnetic metals that we tested were about right where the measured ones are large, but 1 to 2 μB too high where those are about 2 μB or less. Plain r²SCAN also gives moments, small or large, to many metals that have no magnetic order."], "caution": "Some of these results are doubtful; see the notes after them.", "structure": {"cell": {"a": 4.966, "c": 26.127}, "sites": [["Ta", "6c", 0, 0, 0.1655], ["Nb", "3a", 0, 0, 0], ["Nb", "6c", 0, 0, 0.3462], ["Nb", "6c", 0, 0, 0.4508], ["Co", "18h", 0.1627, 0.8373, 0.7457]], "relaxed_in": "r²SCAN", "starting_structure": "a calculated one from the Open Quantum Materials Database"}, "values": {"magnetic_order": "antiferromagnetic", "kind_of_order_is_decided_in_this_method": false, "net_moment_μB_per_formula_unit": 0.0, "site_moments_μB": {"Nb2": [0.03, -0.03], "Nb3": [0.05, -0.05], "Co": [1.1, -1.1, 0.92, -0.92]}, "with_spin_orbit": {"sizes_of_spin_moments_μB": {"Co": {"from": 0.89, "to": 1.1}}}, "without_it_on_the_same_k_points": {"sizes_of_spin_moments_μB": {"Co": {"from": 0.91, "to": 1.11}}}, "list_of_orders": [{"order": "spins opposed in 2/3 of the Co–Co pairs at 2.42 Å, 2/3 at 2.54 Å, 2/3 at 4.29 Å, 2/3 at 4.33 Å and 1/3 at 4.53 Å (0.6 μB on Co)", "energy_meV_per_magnetic_atom": -3.0}, {"order": "spins opposed in 2/3 of the Co–Co pairs at 2.42 Å, 2/3 at 2.54 Å, 2/3 at 4.29 Å, 2/3 at 4.33 Å and none at 4.53 Å (0.5 to 0.7 μB on Co)", "energy_meV_per_magnetic_atom": -2.8}, {"order": "spins opposed in 2/3 of the Co–Co pairs at 2.42 Å, 2/3 at 2.54 Å, 2/3 at 4.29 Å, 1/3 at 4.33 Å and 2/3 at 4.53 Å (0.6 μB on Co)", "energy_meV_per_magnetic_atom": -2.5}, {"order": "spins opposed in 2/3 of the Co–Co pairs at 2.42 Å, none at 2.54 Å, 2/3 at 4.29 Å, none at 4.33 Å and 2/3 at 4.53 Å (0.6 μB on Co)", "energy_meV_per_magnetic_atom": -2.4}, {"order": "the ground state's order (spins opposed in 2/3 of the Co–Co pairs at 2.42 Å, 2/3 at 2.54 Å, 2/3 at 4.29 Å, 1/3 at 4.33 Å and all at 4.53 Å)", "energy_meV_per_magnetic_atom": -2.1}, {"order": "no moments", "energy_meV_per_magnetic_atom": 0}]}, "ground_state": {"method": "r²SCAN", "program": "dft", "energy_above_hull_meV_per_atom": 39}, "notes_on_the_results": {"notes": ["By their coarse meshes of k-points, the list's energies can be several meV off.", "The magnetic order is undecided, since the lowest states are too close to rank with confidence. One of them has a net moment of 0.6 μB per formula unit, and the values are for another. Spins are opposed in 2/3 of the Co–Co pairs at 2.42 Å and in 2/3 at 2.54 Å.", "This is the lowest state found from 13 collinear starts. The list's distances and energies, per Co, are from rougher runs with fewer k-points, on the structure relaxed from parallel spins. With the two compared states relaxed and with the full k-points, this state lies 9.4 meV per Co below the state without moments. The order that is lowest in the list has no final run to set against this one, so the pattern of the opposed spins is in doubt.", "In its magnetic order, a distortion strains the crystal by up to 1.5% and shifts atoms by up to 0.01 Å, which is averaged out in the structure that is given."]}}